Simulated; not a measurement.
{"property": "binding of a point defect to a dislocation", "host": "GaP", "host_structure": "zinc-blende", "dislocation": "perfect screw dislocation", "burgers_vector": "1/2⟨110⟩, 3.86 Å long", "line": "⟨110⟩", "form": "glide set, reconstructed with a double period, which in r²SCAN lies 0.04 eV/Å above the lowest form found", "defect": "In in place of P", "series": ["Substitutes for P, and its vacancy, at the perfect screw dislocation (glide set) in GaP, by defect", "In in place of P at the dislocations of GaP, by dislocation"], "definition": "The defect's energy in the perfect crystal less that at its best place found at the core, each over the same cell without it, so that a positive value means attraction. The defect is defined by the atoms added and removed, and may take any shape. The main value has the Fermi level at the middle of each method's own gap, and on each side the charge that HSE06 makes stable there, among those found. The cores' own bands keep their filling. The guest has left its site and is bonded to P, as when it changes places with a neighbour, both at the core and in the perfect crystal. No start had the guest and that neighbour far apart, which may be lower still.", "cell": "A periodic cell of 576 atoms, 15.4 Å long along the line, has two straight dislocations of opposite sign. Each lies 19 Å from the nearest other, and the cell was strained to cancel its mean stress, except along the line. They were begun undissociated, and the cell is too small for widely split partials. One dislocation takes the defect.", "method": "Plane-wave PAW DFT in our DFT code, at 0 K, with no vibrations or spin–orbit coupling. Every run has a cutoff of 330 eV (the middle of its fade, and below the program's default for many elements) and Gaussian smearing of 0.01 eV. r²SCAN relaxed the structures, at its own lattice. The values in HSE06 and a dielectric-dependent r²SCAN hybrid (10.7% exact exchange, which is 1/ε∞ in r²SCAN) are single points on those. Each supercell's energy follows our DFT code's search for lower electronic states, magnetic ones included. The reference is a perfect supercell of 576 atoms with the same length along the line. Forces are under 0.02 eV/Å, at the k-point (¼, ¼, ¼). Charged cells have Kumagai and Oba's correction, with r²SCAN's static permittivity (a mean of 11.4), and the two cells are aligned by the potential at the atoms farthest from the cores. A charge counts only where our own test finds its carriers bound to the defect, and not spread through the cell or along a core. A carrier that only a hybrid's own relaxation would trap is missed.", "search": "At the core the learned potential PET-MAD made 63 relaxations, from unlike sites and from random leaps. At each charge of the main search another learned potential relaxed 43 starts. DFT relaxed 35 structures: the lowest of those and some sites picked for their strain or bonding, and at other charges its own lowest and some with a bond opened, and some in which the guest had changed places with a neighbour, on selected bonds only. The perfect crystal was searched likewise, with 19 in DFT, some from such a change of places.", "known_errors": "This kind of calculation missed its small check against measurements. In Si, r²SCAN binds neutral O 44% and neutral B 90% more strongly than measured, and neutral Au 53% more weakly, though measurements average over sites. A weaker check of sites, mostly against images of nitride alloys, passed with 9 of 10: in eight cases in GaN, AlN and diamond (four from one experiment) r²SCAN puts the solute on the observed side of the core, as its size alone would, and in GaN it picks the dislocation that gathers more Al, but not the one that gathers more Mg. Binding energies in other hosts, and the charge levels, are unchecked. In 15 repeats, a cell with 1.8 times the atoms changed r²SCAN's binding by 0.025 eV (3%) on average, and by up to 0.08 eV (20%) for a charged dopant in GaAs. In 5, a longer line changed it by 0.016 eV (1%) on average. In 29 random cases, two searches from different seeds, one twice as wide and neither with exchanges of atoms, gave main values within 0.05 eV in 25. For a vacancy and an interstitial in SiC they differed by 0.6 and 0.7 eV (19 and 66%). In 6 cases the energy at some charge differed by over 0.1 eV, so the other charges and the levels are less sure. On 67 bindings in 14 semiconductors, r²SCAN in VASP differed by 0.024 eV (2%) on average, and at most by 0.18 eV (43%), for Cu in InP. That leaves out five in which VASP ended in another spin state, and those in which it gave no value. In 58 tests of r²SCAN, PBEsol and RPBE on small cells, these settings gave forces within 0.5% of those at 600 eV with the default cores.", "charge": {"at_the_core": 0, "in_the_perfect_crystal": -1}, "binding_energy_eV": {"r²SCAN": 1.95, "HSE06": 2.18, "dielectric-dependent r²SCAN hybrid": 2.03}, "agreement": "All find attraction. They span 0.23 eV, or 11% of their mean size.", "by_charge": {"+3": {"r²SCAN at the core": "not calculated", "r²SCAN in the perfect crystal": "4 Ga at 2.65–2.84 Å, 1.0 μB, and metastable, as freeing carriers to a band gains 0.27 eV"}, "+2": {"r²SCAN at the core": "1 P + 2 Ga at 2.50–2.87 Å, 0.0 μB, but not stable while the clean core is neutral, so the core itself may hold these carriers", "r²SCAN in the perfect crystal": "4 Ga at 2.54–2.88 Å, 0.0 μB, and metastable, as freeing carriers to a band gains 0.14 eV"}, "+1": {"r²SCAN at the core": "2 P + 2 Ga at 2.60–2.76 Å, 1.0 μB, but not stable while the clean core is neutral, so the core itself may hold these carriers", "r²SCAN in the perfect crystal": "4 Ga at 2.64 Å, 3.0 μB"}, "0": {"r²SCAN at the core": "2 P + 3 Ga at 2.60–3.07 Å, 0.0 μB", "r²SCAN in the perfect crystal": "3 P + 1 Ga at 2.47–2.80 Å, 0.0 μB", "binding_eV": {"r²SCAN": 2.3, "HSE06": 2.45}}, "−1": {"r²SCAN at the core": "3 P + 1 Ga at 2.53–2.66 Å, 1.0 μB", "r²SCAN in the perfect crystal": "3 P + 1 Ga at 2.51–2.61 Å, 1.0 μB", "binding_eV": {"r²SCAN": 1.84, "HSE06": 1.91}}, "−2": {"r²SCAN at the core": "3 P + 1 Ga at 2.54–2.63 Å, 0.0 μB", "r²SCAN in the perfect crystal": "1 Ga + 3 P at 2.48–2.54 Å, 0.0 μB", "binding_eV": {"r²SCAN": 1.71, "HSE06": 1.75}}}, "charge_levels": {"about": "Transitions between the charges that count, in eV above the perfect crystal's valence edge, so with no shallow, hydrogen-like ones. HSE06 has only the charges that r²SCAN makes stable, or nearly so, in or near its gap, at the core or in the crystal. The core's are given only within the window in which the clean core stays neutral, as judged by the clean array's bands and by opening a bond to trap two carriers. Here it's narrowed by a deeper trap, which separate runs found by relaxing a guest's charged form without the guest.", "r²SCAN": {"crystal's_gap": 1.85, "in_the_perfect_crystal": {"+1/0": 0.39, "0/−1": 0.57, "−1/−2": 1.13}, "window": [0.16, 1.29], "at_the_core": {"0/−1": 1.03}, "binding_eV_with_the_Fermi_level_at_the_window's_ends": [2.07, 1.71]}, "HSE06": {"crystal's_gap": 2.23, "in_the_perfect_crystal": {"+2/+1": 0.09, "+1/0": 0.65, "0/−1": 0.85, "−1/−2": 1.41}, "window": [0.4, 1.68], "at_the_core": {"0/−1": 1.39, "−1/−2": 1.57}, "binding_eV_with_the_Fermi_level_at_the_window's_ends": [2.2, 1.75]}}, "by_place": {"about": "r²SCAN's binding at each unlike place that it relaxed, with the charge 0 there and in the perfect crystal. In the crystal the guest has changed places with a neighbour, so a place where it has kept its site is omitted, unless that is the best. Where the guest has left its site, x and y are its own, and the volume is that site's.", "columns": ["x from the core's middle (Å)", "y", "the clean site's volume (% over the crystal's)", "nearest atoms", "binding (eV)"], "rows": [[-0.7, 0.7, 1.3, "2 P + 3 Ga at 2.60–3.07 Å", 2.3], [-0.9, 0.4, 1.1, "2 P + 3 Ga at 2.61–3.14 Å", 2.21], [2.3, 0.7, 1.3, "3 P + 2 Ga at 2.52–3.10 Å", 2.19], [0.3, -2.5, 1.1, "3 P + 1 Ga at 2.52–2.64 Å", 1.79]]}, "structures_in_r²SCAN": {"about": "Of the main states. Atoms are given in Å from the guest, with z along the line, and at the core y normal to {111}. The crystal's nearest neighbours are 2.36 Å apart. A Löwdin charge depends on its basis, and suits only a comparison of the two places.", "clean_core": {"period_ang": 7.71, "in_7.71_ang_of_line": {"rings_of_3_4_5_or_7_atoms": {"5": 4, "7": 8}, "atoms_without_their_four_usual_neighbours": {"Ga bonded to 1 Ga and 3 P": 2, "P bonded to 3 Ga and 1 P": 2}}, "shortest_and_longest_bonds_ang": {"Ga–P": [2.3, 2.52], "P–P": [2.3, 2.3], "Ga–Ga": [2.62, 2.62]}, "least_and_greatest_bond_angle_deg": [91, 127]}, "at_the_core": {"ang_from_the_core's_middle": 1.0, "clean_site's_Voronoi_volume_percent_over_the_crystal's": 1.3, "clean_site's_neighbours": {"Ga": 3, "P": 1}, "electron's_potential_energy_at_the_clean_site_over_the_far_atoms'_eV": -0.54, "nearest_atoms": "2 P + 3 Ga at 2.60–3.07 Å", "ang_off_its_site": 2.32, "host_atoms_that_moved_over_0.3_bonds": 1, "Lowdin_charge_e": 0.22, "moment_added_to_the_cell_muB": 0.0, "shape": "The guest has left its site and is bonded to P, as when it changes places with a neighbour. The clean site is the one that it has left.", "atoms": ["In 0.00 0.00 0.00", "P -2.37 -0.89 -0.59", "P -0.23 2.32 -1.22", "Ga -0.37 0.13 2.65", "Ga 1.47 -1.19 -2.02", "Ga 3.05 0.06 -0.41", "Ga -1.40 3.18 0.70", "P -0.29 2.46 2.64", "Ga -3.57 -0.08 1.25", "Ga 1.07 -3.45 -1.37", "P 3.12 2.35 0.13", "Ga -2.31 -3.21 -0.08", "Ga 1.95 3.09 -1.72", "P -2.45 -0.83 3.25", "P 1.23 -1.06 3.82"]}, "in_the_perfect_crystal": {"nearest_atoms": "3 P + 1 Ga at 2.51–2.61 Å", "ang_off_its_site": 2.36, "host_atoms_that_moved_over_0.3_bonds": 1, "Lowdin_charge_e": 0.33, "moment_added_to_the_cell_muB": 1.0, "guest's_Hirshfeld_moment_muB": 0.23, "charge_correction_eV": 0.07, "shape": "The guest has left its site and is bonded to P, as when it changes places with a neighbour.", "atoms": ["In 0.00 0.00 0.00", "P 1.19 -0.83 2.04", "P 1.18 -0.82 -2.06", "P -2.38 -0.82 -0.01", "Ga -0.01 2.61 -0.02", "Ga -1.16 3.10 1.96", "Ga 2.29 3.10 -0.02", "Ga -1.15 3.13 -1.99", "Ga 1.13 -3.17 1.94", "Ga 0.00 0.01 3.89", "Ga -2.26 -3.16 -0.01", "Ga 1.13 -3.16 -1.96", "Ga 3.38 0.01 1.94", "Ga -3.39 0.01 1.94", "Ga 0.00 0.02 -3.91", "Ga 3.38 0.01 -1.97", "Ga -3.39 0.02 -1.97"]}}, "run_times": ["r²SCAN relaxation of the host alone in the dipole's cell, with a search for lower electronic states, in our DFT code (576 atoms): 46 s on one H200.", "a search of a defect's sites and shapes, with the learned potential PET-MAD, 2 runs (576 atoms): 190 to 333 s each on 16 vCPUs (AMD EPYC 9755, Intel Xeon).", "r²SCAN relaxation of the defect in the dipole's cell, with a search for lower electronic states, in our DFT code, 35 runs (576 atoms): 42 to 351 s each on one H100.", "relaxations with a learned potential, and not DFT, 11 runs (576 atoms): 3 to 13 s each on one shared H100.", "r²SCAN relaxation of the host after the guest has left, in the dipole's cell, with a search for lower electronic states, in our DFT code, 4 runs (576 atoms): 44 to 48 s each on one H100.", "HSE06 single point of the defect in the dipole's cell, with a search for lower electronic states, in our DFT code, 5 runs (576 atoms): 90 to 98 s each on one H100.", "HSE06 single point of the host alone in the dipole's cell, with a search for lower electronic states, in our DFT code (576 atoms): 79 s on one H200.", "r²SCAN relaxation of carriers that the clean core traps, in the dipole's cell, with a search for lower electronic states, in our DFT code, 4 runs (576 atoms): 43 to 82 s each on one H200.", "HSE06 single point of carriers that the clean core traps, in the dipole's cell, with a search for lower electronic states, in our DFT code (576 atoms): 101 s on one H100.", "HSE06 single point of carriers that the clean core traps, in the dipole's cell, with a search for lower electronic states, in our DFT code, 2 runs (576 atoms): 78 to 92 s each on one H200.", "dielectric-dependent r²SCAN hybrid single point of the defect in the dipole's cell, with a search for lower electronic states, in our DFT code (576 atoms): 117 s on one H100.", "dielectric-dependent r²SCAN hybrid single point of the host alone in the dipole's cell, with a search for lower electronic states, in our DFT code (576 atoms): 114 s on one H200.", "r²SCAN relaxation of the host alone in the perfect supercell, with a search for lower electronic states, in our DFT code (576 atoms): 35 s on one H200.", "r²SCAN relaxation of the defect in the perfect supercell, with a search for lower electronic states, in our DFT code, 19 runs (576 atoms): 42 to 548 s each on one H100.", "HSE06 single point of the defect in the perfect supercell, with a search for lower electronic states, in our DFT code, 6 runs (576 atoms): 90 to 145 s each on one H100.", "HSE06 single point of the host alone in the perfect supercell, with a search for lower electronic states, in our DFT code (576 atoms): 79 s on one H200.", "dielectric-dependent r²SCAN hybrid single point of the defect in the perfect supercell, with a search for lower electronic states, in our DFT code (576 atoms): 119 s on one H100.", "dielectric-dependent r²SCAN hybrid single point of the host alone in the perfect supercell, with a search for lower electronic states, in our DFT code (576 atoms): 112 s on one H200."]}